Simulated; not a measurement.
{"formula": "Cs4V2S7", "space_group": "C2/m", "property": "spin–orbit splittings at the band edges", "method": {"name": "r²SCAN with spin–orbit coupling", "program": "dft", "known_error": "In our tests on 11 semiconductors with no atom heavier than tellurium, r²SCAN's split-off energies were typically 5% under the measured ones (in Carrier and Wei, arXiv:cond-mat/0403409), while its gaps are usually too narrow, and its spin splittings have had only one test against measurement (Sakano et al., arXiv:1205.3005)."}, "notes": ["The bands, and so the gap, were made self-consistent with spin–orbit coupling, with no atom moved.", "The crystal has an inversion, which with time reversal keeps every level twofold, so no band's spins are split.", "The remaining notes are on the crystal's structure and ground state.", "The gap in r²SCAN+rVV10 is typically 20 to 30% too narrow, by our tests."], "structure": {"cell": {"a": 12.981, "b": 7.484, "c": 9.239, "beta": 107.59}, "sites": [["Cs", "2a", 0, 0, 0], ["Cs", "2c", 0, 0, 0.5], ["Cs", "4i", 0.3415, 0, 0.2746], ["V", "4i", 0.3574, 0, 0.7934], ["S", "2b", 0, 0.5, 0], ["S", "4i", 0.212, 0, 0.8534], ["S", "8j", 0.1319, 0.2706, 0.3334]], "relaxed_in": "r²SCAN+rVV10", "starting_structure": "a calculated one, made by putting other elements into a structure from the Materials Project or the Crystallography Open Database and relaxing it with the learned potential PET-OMat"}, "values": {"r²SCAN_gap_without_the_coupling_eV": 1.42, "r²SCAN_gap_with_the_coupling_eV": 1.42, "valence_top_at": "Γ", "conduction_bottom_at": "Γ", "valence_spin_splitting_meV": 0, "valence_spin_splitting_coefficient_α_eV_Å": 0, "conduction_spin_splitting_meV": 0, "conduction_spin_splitting_coefficient_α_eV_Å": 0}, "ground_state": {"method": "r²SCAN+rVV10", "program": "dft", "energy_above_hull_meV_per_atom": 41, "magnetic_order": "none"}, "notes_on_the_results": {"notes": ["Without the coupling, neither edge is a threefold level that lies clear of the other bands, so no split-off energy is given."]}, "run_times": {"this_property": ["r²SCAN single point, 2 runs (13 atoms): 9 s (3×3×3 k-mesh) and 21 s (100 k-points) on 4 vCPUs (Intel Xeon).", "r²SCAN single point with band energies (13 atoms, 3×3×3 k-mesh, bands at 76 k-points): 10 s on 16 vCPUs (Intel Xeon).", "r²SCAN single point with band energies, 4 runs (13 atoms, 3×3×3 k-mesh): from 21 s to 24 s (both of those: bands at 10 k-points) on 4 vCPUs (Intel Xeon), summing to 89 s.", "r²SCAN+SOC single point with band energies (13 atoms, 3×3×3 k-mesh, with a search for the band edges over many further k-points): 17 s on 16 vCPUs (Intel Xeon).", "Together these used 15 vCPU-minutes."]}}